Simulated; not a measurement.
{"film": "Ir", "face": "Ir(111)", "precursor": "IrF6", "co_reactants": ["H2"], "about": "A calculated cycle of thermal atomic layer deposition (ALD), in growth on one face of the film itself, so it says nothing of nucleation on another material. Its values are calculated, and use a measurement only where they say so. The precursor and the process may never have been tried, and volatility wasn't calculated. * marks an adsorbed species, (g) a gas and (s) a solid. Formulas show which atoms are joined, and no multiple bonds.", "caveat": "In rev-vdW-DF2's tests of this slab with Cl, CO and an adatom, a finer k-mesh than the energies' moved an energy of adsorption by up to 0.02 eV (1.0%), a wider cell (where the site was the same) by 0.05 eV (2.3%), and more held layers by 0.06 eV (2.9%), where the percentages are of those energies' mean size.", "series": ["Thermal ALD on Ir(111) with H2, in which the metal's precursor changes", "Thermal ALD on Ir(111) from IrF6, in which the co-reactant changes", "Thermal ALD from IrF6 and H2, in which the film or its face changes"], "conditions": "IrF6 at 10 Pa for 2 s, then H2 at 100 Pa for 10 s, each followed by 5 s in vacuum.", "method": {"slab": "The slab was cut from the crystal at rev-vdW-DF2's lattice (a = 3.859 Å), and is 11.1 Å thick, with its lowest 67% of atoms held.", "dft": "Plane-wave PAW DFT in our DFT code. Each adsorbed fragment and each step was calculated alone on a slab about 11 to 14 Å wide. Learned potentials proposed poses and paths, and rev-vdW-DF2 gave the structures and the adsorbates' harmonic vibrations. r²SCAN+rVV10, optB88-vdW and RPBE are single points on those. optB88-vdW is close kin to rev-vdW-DF2, so their agreement shows little. RPBE has no dispersion, and can leave a molecule unbound on those structures, which acts as a false barrier to its landing, so its kinetics means little for bulky precursors.", "network": "The steps were listed by rule: the loss of each ligand, the scissions of small fragments, chosen transfers of H and of ligands, and the ways to volatile products. A step outside that list may be faster. A metal complex or silane that any of our cycles doses is taken only in the pose in which it lands, even where a step makes it on the face. Some have a form that is lower by 0.2 to about 2 eV, so such a step can be far too slow.", "rates": "Harmonic transition-state theory, on the adsorbates' own modes less a saddle's lowest, with those under 50 cm⁻¹ raised to that, and ideal gases with their full entropy. There's no tunnelling, and equivalent paths count once. Diffusion and a molecule's landing in its adsorbed state are assumed to have no barrier. An atom joins or leaves a solid, with no barrier, as a bare adatom. On a flat face a lone one usually lies well above the solid, so the last ligand may leave more easily at a real step or island. A metal atom can also do so with one of the face's O, as at a kink, and in a further run with one halogen. Either can give etching, which may or may not be real. Where DFT's layers of a compound film's own elements, or of Al or Zn, gather into islands, atoms also pass straight between those and the solids, which can speed etching as well as growth, though a step's values are a lone adatom's. Other atoms first have to leave theirs.", "simulation": "Our own mean-field rate equations, with 15 sites a nm² and nothing fitted to measurements, ran from the clean face for up to 100 cycles. Residues can go on building up for thousands, so even a growth that isn't marked as still changing may later fall, or stop. By-products never return, one with a metal, Si or B but no C or H leaves no faster than its vapour pressure in that functional allows (where it isn't also a reactant, and the calculated solids and 100 Pa of O2 can make it up; RPBE's is often many powers of ten above the others', and can give false etching), and the face keeps its structure. In a cycle, residues stay on top and block the face, and a solid that their chemical potentials favour is only noted. The precursor was also run by itself, on the steps that all its cycles on this face share, and once more with its metal's carbides, nitrides, oxides and phosphides free to grow and one atomic layer of the film within reach. Any carbon of its own can also become graphite, with no barrier, in a third such run, and in no other. In those three its own O, and its N except on a nitride, are crowded as its other fragments are. No other solid has a surface of its own, so the model can miss the growth of an oxide that ends a real window. The cycles ended sooner only where they repeated exactly, or were very slow to integrate. Any others are marked as still changing if their deposit varied by over 5% plus 0.005 atoms a nm² in the last 30, unless they swing. A swing's mean can depend on the time steps. Bare foreign adatoms that are under 1e-20 a site name no solid, unless the face also holds islands of them, or bare carbon chains.", "crowding": "A fragment's binding weakens as in DFT's layers of it, or of one with the same two or more atoms other than H, and steeply beyond the densest, which a small cell can make too sharp for a large ligand. Any other, and NH3, is raised by the layer's spreading pressure times its van der Waals footprint, and if it's volatile by at most its binding. Any attraction in DFT's layers is left out, unless single atoms gather into islands. A gas with a calculated vapour pressure counts as volatile above 1e-4 Pa, a sharp switch that can itself start or stop the growth. Only this cycle's own layers lend their curves, so another cycle on this face may crowd the same fragment differently. A molecule that may lie on top of the layer takes almost no room, so one that evaporates slowly can pile up past a layer. A metal complex's saddle is raised as its reactants are, and any other by the mean of its two sides. There are no hydrogen bonds between unlike species, so NH3 and H2O are hindered too much. In 5678 of our rev-vdW-DF2 calculations of a fragment or a saddle in a layer of another, made after this rule was chosen, the mean rise was 0.52 eV, and 0.80 eV by this rule, whose mean error was 0.50 eV (77% of the rises' mean size). 40% of those layers were of O, CO, Cl or F, and 75% on pure metals. A full layer can jam, since a step's products need their whole size in it, which can give a false lack of growth. Growth can be very sensitive to those sizes: making one residue 7% smaller cut one cycle's a hundredfold, and giving fragments that differ only in H their own sizes, in place of one, moved some onsets by over 200 K, in several functionals alike. The model also assumes that H crowds only H, that bare metal atoms crowd only each other, that a co-reactant's own O, N, halogen, Si, B, Al or Zn species crowd only each other (but for O beside a halide or oxide precursor), and that all the rest crowd each other. In DFT's layers those groups do crowd each other. The assumption stands in for a real layer's defects and for reactions on top of it, so the groups' amounts can add up to more than a real face holds. One further run has a single group."}, "checks_against_measurements": ["This model missed our pass mark against published processes (70% of each outcome right, and temperatures within 50 K, better than guessing their median and 75% in order). So did an earlier version, whose cases guided its changes. It ran at its own doses, on flat faces, and is fitted to no case, but wasn't built blind to any. Growth counted, self-limited or not, at any temperature that the paper tried, unless one foreign solid stayed favoured. The figures are rev-vdW-DF2's. Its new cases are too few for a pass. Of 6 processes that grew the metal, it grew it in 3, but all of those are just old cases with one more dose. In 6 that grew an oxide or a nitride, it grew no metal, but nothing else either. For 7 precursors, its temperatures of decomposition were a mean 219 K from the published ones (42% of the absolute temperature; +162 K with its sign), or 120 K (23%; +40 K) if their carbon can become graphite, against 85 K for guessing their median. Many of the published ones are only upper bounds, and one is disputed. On the old cases, which are no test of the changes, it grew the metal in 19 of the 24 that did (RPBE in 4, and rev-vdW-DF2 in 2 if every adsorbate crowds every other), and wrongly in 3 of the 11 that didn't. It was off by 78 K (16%; +58 K) in 18 lowest reported temperatures of growth, against 47 K for guessing, and by 267 K (50%; +255 K) in 8 of decomposition, or 126 K (24%; +37 K) with graphite, against 86 K. Temperatures outside 50 to 650 °C count as those ends, and without graphite 9 of the 15 precursors didn't decompose below 650 °C. Most of the processes that grew the metal burn the ligands of Ru, Rh or Ir, and none confirms the model's growth from a chloride, or of a silicide or an aluminide.", "Against the tabulated enthalpies of 26 whole reactions of 12 precursors (halides, carbonyls and RuO₄), for each molecule of precursor, the mean absolute error was 1.57 eV (47% of the mean size) in rev-vdW-DF2, 1.59 (47%) in r²SCAN+rVV10, 1.94 (57%) in optB88-vdW and 1.76 (52%) in RPBE. Every one was too far uphill in every method, so the methods' spread doesn't show this error. VASP repeated three of them in all but RPBE, and was a further 0.05 to 0.36 eV uphill (2% to 13% of the error). In rev-vdW-DF2, 93 differences between them of over 0.3 eV (5.1 on average) were 15% off, and 95% had the right sign. So rev-vdW-DF2 missed our pass mark (0.5 eV and 15%). For 3 that burn two precursors' ligands, the mean absolute error was 5.53 eV (8.9% of the mean size) in rev-vdW-DF2, 4.46 (7.1%) in r²SCAN+rVV10, 5.67 (9.1%) in optB88-vdW and 4.88 (7.8%) in RPBE. So rev-vdW-DF2 missed our pass mark (the same).", "Against 15 barriers of small molecules on Ru, Rh, Ir and NiAl, derived from measurements (three are those of functionals that match molecular beams, one of them RPBE), the mean absolute error was 0.41 eV (46% of the mean size) in rev-vdW-DF2, 0.50 (55%) in r²SCAN+rVV10, 0.35 (39%) in optB88-vdW and 0.16 (18%) in RPBE. On average rev-vdW-DF2 put the 7 from the gas 0.56 eV (77%) too low, the 5 splittings on the surface 0.29 eV (31%) too low and the 3 recombinations 0.28 eV (22%) too high. In rev-vdW-DF2, 29 differences between them of over 0.2 eV (0.87 on average) were 58% off, and 86% had the right sign. So rev-vdW-DF2 missed our pass mark (0.2 eV and 25%, with differences under 50% off and 85% right in sign). RPBE met it. Trends between faces are barely tested. No measured case had a halogen, a precursor or a large ligand, or was on Mo or a silicide.", "Against 9 binding energies of H, O and small molecules on Ru, Rh and Ir, derived from measurements, the mean absolute error was 0.33 eV (29% of the mean size) in rev-vdW-DF2, 0.49 (43%) in r²SCAN+rVV10, 0.33 (29%) in optB88-vdW and 0.29 (25%) in RPBE. In rev-vdW-DF2, all of them were too strong. RPBE's error is mostly that of NH₃ and two alkanes, which it binds too weakly or not at all. In rev-vdW-DF2, 7 differences between them of over 0.2 eV (0.61 on average) were 25% off, and 100% had the right sign. So rev-vdW-DF2 missed our pass mark (0.2 eV and 25%, with differences under 50% off and 85% right in sign). Trends between faces are barely tested. No measured case had a halogen, a precursor or a large ligand, or was on Mo or a compound."], "this_network": {"fragments": 12, "steps": {"with a saddle": 11, "with no saddle on their lowest proposed path": 1, "dropped, since a fragment of theirs falls apart by itself": 1}, "layers": 2}, "how_steps_are_given": "Each functional's list is the reaction energy and the barrier (electronic, in eV), and log10 of the rate constant per second at 200, 300 and 400 °C. All are for the bare face, and count from reactants that lie apart, so crowding changes them. A rate is the constant times each reactant's coverage, and a landing's is for one site at its dose's pressure. The bonds and the prefactor are rev-vdW-DF2's, and the prefactor goes with the electronic barrier at 300 °C. The lists of fastest steps rank only scissions, chosen transfers and desorption, and not additions or most other reverse steps, which may be faster.", "cycle": {"simulation": "rev-vdW-DF2's at 500 °C", "outcome": "self-limited growth", "its last cycle's balance for each Ir atom, to two figures, without traces but with side reactions, which an endless supply of gas can make huge": "32 IrF6(g) + 34 H2(g) → Ir(s) + 0.048 IrF5(g) + 31 IrF4(g) + 68 HF(g)", "route": "One closed route along that cycle's net flows, for one unit of Ir. Others run beside it, so its net reaction needn't be the balance.", "net": {"reaction": "IrF6(g) + 3 H2(g) → Ir(s) + 6 HF(g)", "electronic energy, and free energy at 200, 300 and 400 °C with each gas at 1 bar, in eV": {"rev-vdW-DF2": [-5.99, -7.2, -7.52, -7.85], "r²SCAN+rVV10": [-5.9, -7.11, -7.44, -7.76], "optB88-vdW": [-5.59, -6.8, -7.13, -7.45], "RPBE": [-5.96, -7.17, -7.5, -7.82]}, "agreement": "The functionals agree on the sign at 300 °C, where they differ by up to 0.39 eV, or 5% of its mean size.", "by_other_methods": {"about": "Enthalpy at 298 K, partly from measurement. The gases and the solid's free atoms are in each method, in Gaussians, with rev-vdW-DF2's vibrations. The atoms condense by their elements' measured enthalpies of sublimation (CRC Handbook, 2000), and a compound forms from its elements in rev-vdW-DF2. It has no spin–orbit coupling, whose lowering of a heavy atom would put deposition further downhill. No rate or simulation uses it. Against the tabulated enthalpies of 12 reductions of gaseous halides and oxides by H₂, the mean absolute error was 0.46 eV (20% of the mean size) in ωB97M-V, 0.55 (23%) in ωB97M(2) and 0.35 (15%) in CCSD(T). So ωB97M-V missed our pass mark (0.5 eV and 15%). On the 26 reactions by which the slabs' methods were checked, the mean absolute error was 0.72 eV (21% of the mean size) in ωB97M-V, 0.85 (25%) in ωB97M(2) and 0.32 (9.4%) in CCSD(T). On the 3 that burn ligands, the mean absolute error was 1.68 eV (2.7% of the mean size) in ωB97M-V, 1.68 (2.7%) in ωB97M(2) and 0.32 (2.1%) in CCSD(T) (on the 1 that gave a value). No scored case had Rh or Ir.", "enthalpy_at_25_°C_eV": {"CCSD(T)": -7.9, "ωB97M-V": -7.48, "ωB97M(2)": -7.06}}}, "doses": [{"dose": "IrF6", "sum": "IrF6(g) → Ir(s) + 6 F*", "steps": [{"step": "IrF6(g) → IrF6*", "rev-vdW-DF2": [-2.34, 0.0, 3.7, 3.6, 3.6], "r²SCAN+rVV10": [-2.91, 0.0, 3.7, 3.6, 3.6], "optB88-vdW": [-2.52, 0.0, 3.7, 3.6, 3.6], "RPBE": [-1.21, 0.0, 3.7, 3.6, 3.6]}, {"step": "IrF6* → IrF5* + F*", "rev-vdW-DF2": [-0.72, 0.17, 10.6, 10.9, 11.2], "r²SCAN+rVV10": [-0.82, 0.16, 10.8, 11.1, 11.3], "optB88-vdW": [-0.66, 0.18, 10.5, 10.8, 11.1], "RPBE": [-0.29, 0.47, 7.4, 8.3, 8.9], "bonds_at_the_saddle": "Ir–F 2.58 Å", "log10_prefactor": 12.4}, {"step": "IrF5* → IrF4* + F*", "note": "In DFT further bonds parted beyond its top.", "rev-vdW-DF2": [-0.33, 0.43, 8.4, 9.2, 9.8], "r²SCAN+rVV10": [-0.21, 0.5, 7.7, 8.6, 9.3], "optB88-vdW": [-0.36, 0.43, 8.4, 9.2, 9.8], "RPBE": [-0.42, 0.43, 8.4, 9.2, 9.8], "bonds_at_the_saddle": "Ir–F 2.54 Å", "log10_prefactor": 13.0}, {"step": "IrF4* → IrF3* + F*", "rev-vdW-DF2": [-0.56, 0.3, 9.2, 9.8, 10.1], "r²SCAN+rVV10": [-0.58, 0.27, 9.5, 10.0, 10.4], "optB88-vdW": [-0.51, 0.33, 8.9, 9.5, 9.9], "RPBE": [-0.63, 0.32, 8.9, 9.5, 9.9], "bonds_at_the_saddle": "Ir–F 2.14 Å", "log10_prefactor": 12.4}, {"step": "IrF3* → IrF2* + F*", "rev-vdW-DF2": [0.24, 0.56, 7.6, 8.6, 9.3], "r²SCAN+rVV10": [0.44, 0.71, 5.9, 7.2, 8.2], "optB88-vdW": [0.26, 0.57, 7.5, 8.5, 9.3], "RPBE": [0.02, 0.43, 9.0, 9.8, 10.3], "bonds_at_the_saddle": "Ir–F 2.69 Å", "log10_prefactor": 13.5}, {"step": "IrF2* → IrF* + F*", "rev-vdW-DF2": [-0.33, 0.14, 10.7, 10.9, 11.1], "r²SCAN+rVV10": [-0.38, 0.14, 10.7, 11.0, 11.2], "optB88-vdW": [-0.32, 0.13, 10.8, 11.0, 11.2], "RPBE": [-0.25, 0.22, 9.9, 10.3, 10.6], "bonds_at_the_saddle": "Ir–F 2.04 Å", "log10_prefactor": 12.2}, {"step": "IrF* → Ir* + F*", "rev-vdW-DF2": [1.38, 1.38, -1.9, 0.6, 2.4], "r²SCAN+rVV10": [1.44, 1.44, -2.5, 0.1, 2.0], "optB88-vdW": [1.34, 1.34, -1.3, 1.3, 2.9], "RPBE": [1.51, 1.51, -3.3, -0.6, 1.4], "bonds_at_the_saddle": "Ir–F 2.14 Å", "log10_prefactor": 12.8}, {"step": "Ir* → Ir(s)", "reaction_energy_eV": {"rev-vdW-DF2": -1.83, "r²SCAN+rVV10": -1.93, "optB88-vdW": -1.73, "RPBE": -1.72}}]}, {"dose": "H2", "sum": "3 H2(g) + 6 F* → 6 HF(g)", "steps": [{"step": "H2(g) → H2*", "times": "3", "rev-vdW-DF2": [-0.05, 0.0, 5.8, 5.7, 5.7], "r²SCAN+rVV10": [-0.06, 0.0, 5.8, 5.7, 5.7], "optB88-vdW": [-0.06, 0.0, 5.8, 5.7, 5.7], "RPBE": [0.02, 0.02, 5.8, 5.7, 5.7]}, {"step": "H2* + F* → HF* + H*", "times": "3", "note": "Its lowest proposed path had no saddle. Any further barrier is the height of a pose on that path over the lowest one.", "rev-vdW-DF2": [-0.87, 0.0, 13.0, 13.1, 13.1], "r²SCAN+rVV10": [-0.95, 0.0, 13.0, 13.1, 13.1], "optB88-vdW": [-0.78, 0.0, 13.0, 13.1, 13.1], "RPBE": [-0.93, 0.02, 12.8, 12.9, 13.0], "log10_prefactor": 13.1}, {"step": "F* + H* → HF*", "times": "3", "rev-vdW-DF2": [0.08, 0.58, 7.2, 8.2, 8.9], "r²SCAN+rVV10": [0.24, 0.68, 6.2, 7.3, 8.1], "optB88-vdW": [0.11, 0.63, 6.7, 7.8, 8.5], "RPBE": [-0.15, 0.62, 6.9, 7.9, 8.6], "bonds_at_the_saddle": "F–H 1.31 Å", "log10_prefactor": 13.3}, {"step": "HF* → HF(g)", "times": "6", "rev-vdW-DF2": [0.17, 0.17, 11.9, 12.1, 12.2], "r²SCAN+rVV10": [0.22, 0.22, 11.3, 11.6, 11.7], "optB88-vdW": [0.19, 0.19, 11.7, 11.9, 12.0], "RPBE": [0.03, 0.03, 13.0, 13.1, 13.1], "log10_prefactor": 13.5}]}]}, "competing_reactions": {"fastest_steps_of_each_reactant_and_ligand": {"IrF6*": [{"step": "IrF6* → IrF5* + F*", "values": "as above"}, {"step": "IrF6* + H* → IrF5* + HF*", "note": "Its top is the highest of several saddles.", "rev-vdW-DF2": [-0.64, 0.9, 3.7, 5.2, 6.3], "r²SCAN+rVV10": [-0.58, 1.02, 2.3, 4.1, 5.4], "optB88-vdW": [-0.56, 0.95, 3.1, 4.7, 5.9], "RPBE": [-0.44, 1.21, 0.3, 2.5, 4.0], "bonds_at_the_saddle": "Ir–F 2.13 Å, F–H 1.30 Å", "log10_prefactor": 13.1}, {"step": "IrF6* → IrF6(g)", "rev-vdW-DF2": [2.34, 2.34, -8.3, -4.1, -1.2], "r²SCAN+rVV10": [2.91, 2.91, -14.4, -9.1, -5.5], "optB88-vdW": [2.52, 2.52, -10.2, -5.7, -2.6], "RPBE": [1.21, 1.21, 3.7, 5.8, 7.3], "log10_prefactor": 16.5}], "H2*": [{"step": "H2* + F* → HF* + H*", "values": "as above"}, {"step": "H2* → H2(g)", "rev-vdW-DF2": [0.05, 0.05, 11.1, 11.0, 11.0], "r²SCAN+rVV10": [0.06, 0.06, 11.0, 10.9, 10.9], "optB88-vdW": [0.06, 0.06, 11.0, 10.9, 10.9], "RPBE": [-0.02, 0.0, 11.8, 11.6, 11.5], "log10_prefactor": 11.4}, {"step": "H2* → 2 H*", "rev-vdW-DF2": [-0.96, 0.06, 10.7, 10.8, 10.9], "r²SCAN+rVV10": [-1.18, 0.0, 11.3, 11.3, 11.3], "optB88-vdW": [-0.88, 0.07, 10.6, 10.7, 10.8], "RPBE": [-0.77, 0.16, 9.6, 9.9, 10.1], "bonds_at_the_saddle": "H–H 0.76 Å", "log10_prefactor": 11.3}]}, "the_precursor_alone": {"about": "One dose and purge of the precursor on the clean face at 400 °C, in rev-vdW-DF2's simulation.", "gases_given_off_less_taken_up_per_nm2": {"IrF6(g)": -7.8, "IrF4(g)": 7.7, "IrF5(g)": 0.0058}, "left_on_each_nm2": {"F*": 16}, "one_of_its_routes": "IrF6(g) → IrF4(g) + 2 F*", "steps": [{"step": "IrF6(g) → IrF6*", "values": "as above"}, {"step": "IrF6* → IrF5* + F*", "values": "as above"}, {"step": "IrF5* → IrF4* + F*", "values": "as above"}, {"step": "IrF4* → IrF4(g)", "rev-vdW-DF2": [2.69, 2.69, -10.9, -6.0, -2.7], "r²SCAN+rVV10": [2.98, 2.98, -13.9, -8.6, -4.8], "optB88-vdW": [2.75, 2.75, -11.5, -6.6, -3.1], "RPBE": [1.31, 1.31, 3.8, 6.1, 7.7], "log10_prefactor": 17.6}]}, "by_thermodynamics": {"about": "Each reactant's most favourable overall reaction by itself or with the film, whatever its rate, among the calculated solids and this network's gases, by rev-vdW-DF2's free energy at 300 °C.", "IrF6": "none", "H2": "none"}, "decomposition_in_the_gas": {"method": "Single points in Gaussian bases in our DFT code, on PBE0-D3(BJ) structures, for the single steps that a search with the learned potential OrbMol-v2 found likeliest. Saddles have transition-state theory's rates, and bonds that break without one a ceiling, from rejoining at every collision. The rates are for 10 Pa of the vapour in 100 Pa of N2, and are forward ones alone, so less is lost where the products rejoin. Surfaces, chains and routes of several steps aren't counted, and can be far faster. Against 5 measured rates of silanes' and aluminium alkyls' eliminations at high pressure, the rates were off by a mean factor of 18.1 in ωB97M-V, 19.8 in PBE0-D3(BJ) and 86.0 in r²SCAN-D4. As free-energy barriers, in ωB97M-V, 8 differences between them of over 0.2 eV (0.68 on average) were 29% off, and 100% had the right sign. So ωB97M-V missed our pass mark (tenfold, with differences under 50% off and 85% right in sign). No transition metal's rate was checked, nor the slowing at low pressure. These rates aren't in the simulation.", "IrF6": {"fastest_at_400_°C": "IrF6 → IrF5 + F", "log10 of a ceiling on the calculated channels' forward rate per second at 200, 300 and 400 °C": {"ωB97M-V": [-12.5, -7.4, -4.0], "PBE0-D3(BJ)": [-14.9, -9.2, -5.4], "r²SCAN-D4": [-21.1, -14.2, -9.4], "ωB97M(2)": [-13.8, -8.3, -4.7], "CCSD(T)": [-13.4, -8.0, -4.5]}}, "H2": {"fastest_at_400_°C": "H2 → 2 H", "log10 of a ceiling on the calculated channels' forward rate per second at 200, 300 and 400 °C": {"ωB97M-V": [-39.8, -31.6, -25.8], "PBE0-D3(BJ)": [-38.0, -30.1, -24.5], "r²SCAN-D4": [-39.4, -31.3, -25.6], "ωB97M(2)": [-39.8, -31.6, -25.8], "CCSD(T)": [-40.2, -31.9, -26.1]}}}}, "simulated_growth": {"about": "Simulated every 25 °C. Growth is the metal's atoms a nm² in the last cycle, and counts from 0.15. It's unlimited, as in chemical vapour deposition, if it's over 30 or if a dose of the precursor by itself still deposits over a quarter as much after 200 to 1,900 s of it, on the shared steps, which lack any traps or routes that this cycle's add. That deposit may then still be changing, by tenfold or more. What one reactant deposits otherwise is named at about that share, and etching is a net loss of the metal. Such rates assume an endless supply of gas. Self-limited growth needn't be saturated, since the cycle may clear the residues that stop a reactant by itself. A window is where growth is self-limited, the metal's share of the deposit is within 9 at.% of the film's, the precursor doesn't go on depositing with its residues, and no foreign solid is named. One is named only if it's favoured at the end of every dose (in unlimited growth, of the precursor's), among the elements and the incomplete set of compounds, nearly all binary, that were calculated. The face also has to hold over one atom a nm² of each of its foreign elements, even if only in whole ligands, so a solid may be favoured within a window too. Of several, the one that gains most for each of its atoms is named, though another may be more stable. All four functionals put every checked deposition from a halide, a carbonyl or RuO4 too far uphill, by about half of its enthalpy's mean size, so a lack of growth, or etching, may be false even where they agree.", "doubt": "IrF4 leaves as fast as its vapour pressure in the model allows at 75 °C in r²SCAN+rVV10; 50 °C in optB88-vdW. That rate is an upper bound, and the pressure can be several powers of ten off, so any etching, onset or end of growth there is unsure. Up to 400 °C the film is etched as IrF4 in only some functionals (350 to 400 °C in RPBE), so that may be their error. Whether the film grows up to 400 °C in rev-vdW-DF2 is reversed if a metal atom can join or leave the film with one halogen, as at a kink.", "rev-vdW-DF2": {"outcomes": {"50 to 475 °C": "no growth of Ir", "500 to 650 °C": "self-limited growth"}, "°C": [100, 150, 200, 250, 300, 350, 400], "Ir in a cycle": [0, 0, 0, 0, 0, 0, 0.0092], "Ir from the precursor alone": [0, 0, 0, 0, 0, 0, 0], "at_400_°C_where_the_cycles_give_no_growth": {"left_on_each_nm2": {}, "most_limiting_step": "IrF* → Ir* + F*, in the dose and purge of IrF6. Its barrier on the bare face is 1.38 eV. Made ten times faster both ways, it raises the growth a few cycles later from 0.0092 to 0.07, the most of 8 tried that pile up no residue. Over the last 20 of 200 more cycles the mean growth is 0.07 with that haste, and 0.0092 without. It makes a bare adatom, which real growth may not need."}}, "r²SCAN+rVV10": {"outcomes": {"50 to 525 °C": "no growth of Ir", "550 to 650 °C": "self-limited growth"}, "°C": [100, 150, 200, 250, 300, 350, 400], "Ir in a cycle": [0, 0, 0, 0, 0, 0, 0], "Ir from the precursor alone": [0, 0, 0, 0, 0, 0, 0], "at_400_°C_where_the_cycles_give_no_growth": {"left_on_each_nm2": {}, "most_limiting_step": "IrF* → Ir* + F*, in the dose and purge of IrF6. Its barrier on the bare face is 1.44 eV. Made ten times faster both ways, it raises the growth a few cycles later from 0.0027 to 0.02, the most of 7 tried that pile up no residue. Over the last 20 of 200 more cycles the mean growth is 0.02 with that haste, and 0.0027 without. It makes a bare adatom, which real growth may not need."}}, "optB88-vdW": {"outcomes": {"50 to 450 °C": "no growth of Ir", "475 to 650 °C": "self-limited growth"}, "°C": [100, 150, 200, 250, 300, 350, 400], "Ir in a cycle": [0, 0, 0, 0, 0, 0, 0.029], "Ir from the precursor alone": [0, 0, 0, 0, 0, 0, 0], "at_400_°C_where_the_cycles_give_no_growth": {"left_on_each_nm2": {}, "most_limiting_step": "IrF* → Ir* + F*, in the dose and purge of IrF6. Its barrier on the bare face is 1.34 eV. Made ten times faster both ways, it raises the growth a few cycles later from 0.029 to 0.17, the most of 6 tried that pile up no residue. Over the last 20 of 200 more cycles the mean growth is 0.17 with that haste, and 0.029 without. It makes a bare adatom, which real growth may not need."}}, "RPBE": {"outcomes": {"50 to 325 °C": "no growth of Ir", "350 to 650 °C": "etching"}, "°C": [100, 150, 200, 250, 300, 350, 400], "Ir in a cycle": [0, 0, 0, 0, 0, -0.47, -4.3], "Ir from the precursor alone": [0, 0, 0, 0, 0, -0.47, -4.4], "at_325_°C_where_the_cycles_give_no_growth": {"left_on_each_nm2": {}}}, "rev-vdW-DF2, if every adsorbate crowds every other": {"50 to 475 °C": "no growth of Ir", "500 to 650 °C": "self-limited growth"}, "rev-vdW-DF2, if a metal atom can join or leave the film with one halogen, as at a kink": {"50 to 200 °C": "self-limited growth", "225 to 650 °C": "etching"}}, "one_simulated_cycle": {"about": "Cycle 3 of rev-vdW-DF2's simulation at 500 °C, on each nm². Only the largest amounts are given.", "doses": [{"dose": "IrF6", "gases_given_off_less_taken_up": {"IrF6(g)": -7.3, "IrF4(g)": 7.1, "IrF5(g)": 0.011, "F(g)": 0.0078}, "left_after_its_purge": {"F*": 16}}, {"dose": "H2", "gases_given_off_less_taken_up": {"HF(g)": 16, "H2(g)": -7.8}, "left_after_its_purge": {}}]}, "simulated_window_up_to_400_°C": {"rev-vdW-DF2": "none", "r²SCAN+rVV10": "none", "optB88-vdW": "none", "RPBE": "none", "agreement": "No functional has one.", "rev-vdW-DF2, if every adsorbate crowds every other": "none", "rev-vdW-DF2, if a metal atom can join or leave the film with one halogen, as at a kink": "50 to 200 °C"}}